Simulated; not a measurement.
{"material": "amorphous SiO₂/largely crystalline HfO₂ with an oxide layer of 50% Be and 50% Ti", "family": "dipole layers between amorphous silica and largely crystalline hafnia", "design": {"dopant": "Ti", "codopant": "Be", "share": 50}, "added_cations_1e14_per_cm2": {"Be": 3.63, "Ti": 3.63}, "method": "Learned potentials made this structure. NEP89 quenched the two films, and PET-MAD relaxed them, and then, with every mass set to 25 u, melted the middle of the stack at 5000 K, held it at 3200 K for 4.5 ps, cooled it to 1400 K in 9 ps and then to 100 K, and relaxed it. r²SCAN at 500 eV (PAW, Γ point, dipole correction) then relaxed it for up to 12 steps, towards 0.12 eV/Å. Atoms tagged 0 stayed where the potentials put them, and those tagged 2 moved as one body. The undoped stacks' and crystalline oxides' values were calculated beforehand in the DFT code, with the same PAW files. A threshold shift is the vacuum step of a blank, which is the same stack with a layer of HfO₂, less this stack's.", "check_against_measurements": "This method missed its check: for six elements, differences between mean shifts were 0.32 V off, where 0.25 was allowed and predicting no change gives 0.44. That supports a large change's direction, and not its size. The other quantities are unchecked. No measured shift was compared for Be. Measured with Ti alone, in other stacks: about +0.25 V for 1 nm of its oxide (Maeng et al., Applied Physics Letters 96, 082905, 2010).", "limits": "There is no silicon channel, gate metal or fixed charge, and the layer was put at the interface by hand. The potentials have no explicit long-range electrostatics. PET-MAD's energies favour large dipoles more than r²SCAN's do, so it probably exaggerates differences between layers. The slab's free faces can set its gap. The melt's height is fixed by an assumed volume for each oxide, which the added thickness mostly repeats.", "note": "This is one small glass. Its step scatters from glass to glass by 0.6 to 1.2 V, depending on the layer, so only the mean of many is a prediction. A state's shares are as the DFT code divides it among the atoms, and another division would give other shares.", "zero_of_the_shifts": "The blank only adds HfO₂ to HfO₂, which should shift nothing, yet its vacuum step lies 0.26 ± 0.05 V from that of the stack with no layer, for an unknown cause. So the zero of these shifts is unsure by about that much, and those from the blank were mostly more negative than the measured ones.", "threshold_shift_of_all_cells_V": {"mean": 0.081, "standard_error": 0.068, "cells": 128, "mean_from_the_stack_with_no_layer": 0.345}, "r2SCAN": {"vacuum_step_hafnia_less_silica_eV": -1.959, "slab_gap_eV": 3.843, "highest_filled_state_shares": {"O": 0.95, "Si": 0.01, "Hf": 0.01, "Be": 0.01, "Ti": 0.02}, "lowest_empty_state_shares": {"O": 0.22, "Si": 0.02, "Hf": 0.02, "Be": 0.0, "Ti": 0.74}, "threshold_shift_V": 0.497, "largest_force_left_eV_per_angstrom": 0.075, "dopants": {"Be": {"effective_coordination_number": 3.31, "oxygen_bond_angstrom": 1.597, "share_of_its_oxygens_on_Si": 0.15, "share_of_its_oxygens_on_Hf": 0.69}, "Ti": {"effective_coordination_number": 3.74, "oxygen_bond_angstrom": 1.815, "share_of_its_oxygens_on_Si": 0.47, "share_of_its_oxygens_on_Hf": 0.4}}, "Si_O_Si_bridges": 43, "oxygens_on_one_Si": 10, "O_O_bonds": 0}, "structure_from_the_learned_potentials": {"cell_angstrom": [10.5, 10.5, 28.0], "elements": "O Si O O O O O O O O O O O Si Si Si O O Si Si O O O O Si Si O Si Si O Si O Si O O O O Si O Si Si O O O Si O O O O O Si O O O O O O O Si O Si O Si O O Si Si Si Si O O O Hf O O Hf Hf O O O O O O O O O O O O Hf O O O Hf O Hf O O O O O O Hf O Hf O O Hf Hf Hf O O Hf O O O Hf Hf O O O O Hf O Hf Hf O Hf O Hf O Hf O O Hf Hf O O O Hf O O O Hf O O Be Ti O O O Be O Be Ti Ti O O O Be O O O Ti", "tags": "01100111000100001100110111110001100100111000001010010110000111100011001111121122222111212221111211212221112211212222112211212122112221122211121211111111111111111111", "positions_angstrom": [[9.02, 7.674, 5.93], [9.727, 7.398, 11.173], [2.906, 7.272, 10.662], [6.569, 7.898, 8.54], [5.704, 0.952, 7.581], [9.093, 10.232, 14.69], [9.586, 5.912, 11.782], [2.654, 1.473, 9.891], [7.184, 9.766, 5.992], [5.627, 4.313, 5.364], [6.888, 3.154, 7.248], [2.481, 2.651, 12.326], [9.786, 10.264, 5.889], [10.114, 6.482, 6.268], [3.222, 9.884, 6.21], [6.782, 3.162, 5.62], [10.168, 8.218, 12.565], [1.894, 6.725, 13.034], [4.653, 4.762, 6.629], [9.652, 3.538, 5.904], [5.716, 6.146, 10.282], [0.398, 7.452, 10.095], [3.261, 10.345, 7.762], [5.763, 2.924, 9.561], [5.548, 5.563, 11.787], [1.875, 7.859, 9.569], [1.859, 9.465, 9.59], [2.591, 6.091, 11.714], [9.175, 4.836, 8.526], [6.327, 1.685, 5.13], [5.993, 0.391, 6.058], [7.133, 10.047, 10.175], [5.987, 10.423, 14.405], [0.166, 2.249, 5.763], [3.303, 5.57, 6.205], [10.314, 3.408, 12.33], [5.41, 5.811, 7.595], [2.508, 6.942, 6.622], [6.539, 0.035, 12.854], [6.013, 2.689, 11.124], [7.721, 8.826, 9.265], [2.224, 7.022, 8.214], [3.272, 8.268, 6.13], [9.987, 6.098, 7.86], [8.67, 9.215, 6.42], [1.891, 0.118, 5.588], [8.416, 7.917, 10.436], [4.352, 3.371, 7.466], [7.392, 1.895, 11.296], [10.084, 5.055, 5.458], [0.534, 0.724, 6.292], [9.84, 4.238, 9.852], [1.067, 7.062, 5.91], [2.932, 0.013, 12.099], [6.192, 4.086, 11.867], [8.748, 9.251, 8.042], [8.274, 3.358, 5.048], [9.363, 3.619, 7.488], [5.638, 2.512, 8.055], [4.759, 1.798, 11.581], [7.518, 0.318, 11.585], [5.696, 8.618, 17.355], [10.447, 4.618, 11.28], [4.597, 10.316, 5.49], [0.81, 0.624, 7.922], [6.348, 6.304, 8.795], [3.181, 1.458, 11.473], [0.745, 7.585, 13.717], [2.168, 0.381, 8.811], [7.698, 5.417, 8.79], [9.076, 0.053, 11.922], [1.515, 5.03, 11.124], [0.412, 5.346, 16.183], [0.292, 8.642, 19.088], [7.352, 8.701, 19.279], [2.004, 0.697, 22.519], [1.836, 10.05, 18.72], [9.453, 6.607, 17.45], [3.753, 7.096, 22.951], [3.752, 9.903, 22.891], [7.251, 9.905, 22.899], [7.254, 1.846, 22.95], [3.753, 4.654, 22.896], [8.877, 1.337, 17.215], [7.401, 3.514, 19.248], [4.322, 10.429, 14.362], [8.993, 4.7, 20.943], [6.292, 6.393, 15.938], [9.002, 7.422, 21.135], [9.002, 0.7, 22.521], [5.502, 9.948, 20.938], [4.183, 5.993, 18.24], [0.002, 6.772, 14.853], [5.443, 9.889, 18.767], [2.513, 9.274, 16.864], [2.003, 5.948, 22.524], [6.205, 6.413, 12.99], [6.446, 8.888, 14.778], [8.992, 9.949, 20.937], [8.729, 9.259, 17.08], [7.251, 4.656, 22.905], [5.502, 4.7, 20.942], [5.504, 0.699, 22.523], [5.692, 3.542, 17.24], [5.75, 4.677, 18.915], [3.63, 9.134, 19.321], [3.753, 1.844, 22.949], [0.254, 3.285, 21.423], [0.298, 2.217, 17.752], [2.283, 5.229, 18.878], [2.001, 4.696, 20.941], [9.623, 4.006, 17.053], [3.755, 8.534, 21.42], [2.004, 2.169, 21.132], [5.503, 7.421, 21.138], [2.0, 9.945, 20.936], [2.162, 0.107, 15.325], [9.104, 4.942, 18.817], [0.251, 9.904, 22.889], [0.254, 7.096, 22.949], [2.787, 1.938, 15.523], [0.099, 0.71, 19.133], [0.254, 8.533, 21.419], [2.269, 1.466, 18.148], [7.253, 3.29, 21.426], [8.849, 10.228, 18.84], [7.254, 7.098, 22.952], [3.754, 3.285, 21.423], [10.49, 3.374, 19.366], [6.831, 1.852, 17.234], [0.255, 1.845, 22.948], [9.002, 5.95, 22.526], [5.505, 2.172, 21.137], [7.214, 6.026, 18.595], [7.414, 7.651, 17.29], [5.504, 5.949, 22.527], [9.003, 2.173, 21.135], [0.252, 4.654, 22.894], [1.74, 3.962, 17.443], [3.615, 2.722, 17.125], [3.775, 3.678, 19.234], [2.003, 7.419, 21.134], [0.402, 5.945, 19.271], [7.253, 8.538, 21.423], [3.8, 4.423, 15.883], [7.082, 0.721, 18.899], [0.2, 7.223, 18.328], [1.113, 2.853, 13.475], [1.24, 9.063, 14.196], [4.38, 8.312, 12.961], [0.955, 4.095, 14.77], [2.662, 7.779, 16.543], [0.516, 0.395, 16.473], [3.872, 9.741, 12.977], [4.581, 5.888, 16.385], [5.361, 7.55, 14.168], [4.918, 1.079, 17.665], [1.693, 6.71, 17.262], [6.554, 1.031, 15.443], [9.435, 10.483, 16.211], [3.96, 5.371, 12.104], [0.782, 1.074, 13.855], [3.742, 7.255, 15.495], [10.129, 10.17, 13.354]]}, "structure_after_r2SCAN": {"cell_angstrom": [10.5, 10.5, 28.0], "elements": "O Si O O O O O O O O O O O Si Si Si O O Si Si O O O O Si Si O Si Si O Si O Si O O O O Si O Si Si O O O Si O O O O O Si O O O O O O O Si O Si O Si O O Si Si Si Si O O O Hf O O Hf Hf O O O O O O O O O O O O Hf O O O Hf O Hf O O O O O O Hf O Hf O O Hf Hf Hf O O Hf O O O Hf Hf O O O O Hf O Hf Hf O Hf O Hf O Hf O O Hf Hf O O O Hf O O O Hf O O Be Ti O O O Be O Be Ti Ti O O O Be O O O Ti", "tags": "01100111000100001100110111110001100100111000001010010110000111100011001111121122222111212221111211212221112211212222112211212122112221122211121211111111111111111111", "positions_angstrom": [[9.02, 7.674, 5.93], [9.728, 7.328, 11.173], [2.92, 7.248, 10.655], [6.569, 7.898, 8.54], [5.704, 0.952, 7.581], [9.139, 10.148, 14.646], [9.613, 5.83, 11.764], [2.683, 1.44, 9.905], [7.184, 9.766, 5.992], [5.627, 4.313, 5.364], [6.888, 3.154, 7.248], [2.574, 2.581, 12.312], [9.786, 10.264, 5.889], [10.114, 6.482, 6.268], [3.222, 9.884, 6.21], [6.782, 3.162, 5.62], [10.133, 8.107, 12.595], [1.883, 6.621, 13.003], [4.653, 4.762, 6.629], [9.652, 3.538, 5.904], [5.726, 6.115, 10.28], [0.416, 7.432, 10.122], [3.261, 10.345, 7.762], [5.784, 2.906, 9.562], [5.568, 5.501, 11.77], [1.883, 7.85, 9.573], [1.856, 9.455, 9.582], [2.611, 6.042, 11.679], [9.175, 4.836, 8.526], [6.327, 1.685, 5.13], [5.993, 0.391, 6.058], [7.168, 10.02, 10.172], [6.09, 10.31, 14.387], [0.166, 2.249, 5.763], [3.303, 5.57, 6.205], [10.366, 3.311, 12.264], [5.41, 5.811, 7.595], [2.508, 6.942, 6.622], [6.638, -0.031, 12.843], [6.058, 2.628, 11.111], [7.739, 8.799, 9.262], [2.224, 7.022, 8.214], [3.272, 8.268, 6.13], [9.987, 6.098, 7.86], [8.67, 9.215, 6.42], [1.891, 0.118, 5.588], [8.426, 7.863, 10.424], [4.352, 3.371, 7.466], [7.454, 1.861, 11.288], [10.084, 5.055, 5.458], [0.534, 0.724, 6.292], [9.854, 4.202, 9.824], [1.067, 7.062, 5.91], [3.01, -0.071, 12.098], [6.197, 4.02, 11.869], [8.748, 9.251, 8.042], [8.274, 3.358, 5.048], [9.363, 3.619, 7.488], [5.638, 2.512, 8.055], [4.838, 1.686, 11.55], [7.592, 0.282, 11.565], [5.844, 8.398, 17.289], [10.488, 4.552, 11.245], [4.597, 10.316, 5.49], [0.81, 0.624, 7.922], [6.348, 6.304, 8.795], [3.254, 1.374, 11.466], [0.74, 7.465, 13.71], [2.168, 0.381, 8.811], [7.698, 5.417, 8.79], [9.158, -0.0, 11.868], [1.551, 4.968, 11.071], [0.511, 5.148, 16.152], [0.427, 8.363, 19.058], [7.499, 8.399, 19.227], [2.131, 0.392, 22.471], [1.967, 9.794, 18.691], [9.567, 6.368, 17.443], [3.88, 6.79, 22.903], [3.88, 9.597, 22.844], [7.379, 9.599, 22.851], [7.382, 1.541, 22.902], [3.881, 4.348, 22.849], [8.987, 1.098, 17.22], [7.508, 3.215, 19.187], [4.426, 10.317, 14.335], [9.121, 4.394, 20.895], [6.41, 6.197, 15.907], [9.13, 7.116, 21.087], [9.13, 0.394, 22.474], [5.629, 9.642, 20.89], [4.313, 5.761, 18.229], [0.064, 6.627, 14.871], [5.569, 9.631, 18.718], [2.579, 9.076, 16.801], [2.131, 5.642, 22.476], [6.261, 6.324, 12.972], [6.531, 8.762, 14.72], [9.12, 9.643, 20.889], [8.863, 9.022, 17.013], [7.379, 4.35, 22.857], [5.63, 4.394, 20.894], [5.632, 0.393, 22.475], [5.801, 3.312, 17.206], [5.866, 4.424, 18.872], [3.76, 8.854, 19.267], [3.881, 1.538, 22.901], [0.382, 2.979, 21.375], [0.42, 1.967, 17.704], [2.406, 4.967, 18.841], [2.128, 4.39, 20.893], [9.752, 3.77, 17.014], [3.883, 8.228, 21.372], [2.132, 1.864, 21.084], [5.631, 7.115, 21.09], [2.128, 9.639, 20.888], [2.246, -0.058, 15.265], [9.23, 4.681, 18.78], [0.379, 9.598, 22.841], [0.382, 6.79, 22.901], [2.884, 1.754, 15.509], [0.234, 0.432, 19.085], [0.381, 8.227, 21.371], [2.389, 1.206, 18.1], [7.381, 2.984, 21.378], [8.986, 9.951, 18.796], [7.382, 6.792, 22.904], [3.882, 2.979, 21.375], [10.607, 3.099, 19.327], [6.96, 1.642, 17.282], [0.383, 1.539, 22.9], [9.13, 5.644, 22.478], [5.633, 1.866, 21.089], [7.334, 5.745, 18.55], [7.555, 7.397, 17.265], [5.632, 5.643, 22.479], [9.131, 1.867, 21.087], [0.38, 4.348, 22.846], [1.853, 3.729, 17.405], [3.741, 2.491, 17.095], [3.894, 3.422, 19.19], [2.131, 7.113, 21.086], [0.532, 5.67, 19.227], [7.38, 8.233, 21.375], [3.921, 4.228, 15.876], [7.215, 0.427, 18.891], [0.346, 6.96, 18.29], [1.162, 2.736, 13.4], [1.268, 8.938, 14.158], [4.394, 8.192, 12.96], [1.067, 3.951, 14.716], [2.747, 7.581, 16.504], [0.594, 0.23, 16.382], [3.973, 9.648, 12.947], [4.698, 5.697, 16.362], [5.418, 7.445, 14.15], [5.046, 0.85, 17.682], [1.809, 6.497, 17.237], [6.657, 0.879, 15.461], [9.52, 10.308, 16.172], [3.982, 5.329, 12.082], [0.873, 0.954, 13.797], [3.843, 7.076, 15.483], [10.176, 10.081, 13.314]]}, "run_times": ["melt and quench of 2 cells with the learned potential PET-MAD, 64 runs (164 atoms): 2,217 to 6,527 s each on 4 vCPUs (AMD EPYC, Intel Xeon).", "r²SCAN relaxation, 128 runs (164 atoms): 104 to 839 s each on 16 vCPUs (AMD EPYC, Intel Xeon).", "HSE06 single point, 4 runs (164 atoms): 380 to 562 s each on 16 vCPUs (AMD EPYC)."]}